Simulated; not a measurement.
{"formula": "KTlO2", "space_group": "R-3m", "property": "point defect", "of": {"defect": "K vacancy"}, "method": {"name": "HSE06 supercell at one k-point, with the atoms held where r²SCAN left them after a search in PBEsol, and corrected for its size", "program": "VASP 6.6.1, with our DFT code for the band gap and the permittivities, and pydefect 0.10.1 for the correction"}, "notes": ["Charges from +3 to −1 were calculated, in a supercell of 64 atoms whose images lie 10.0 Å apart. There, at one mean-value k-point, away from Γ, VASP relaxed 16 defect structures with PBEsol, and then, with r²SCAN, the best at each charge that the defect held. A relaxation stops, often at its first step in the second functional, once it is predicted to gain under 4 meV more in the first or 8 meV in the second, and that gain is counted. One that runs out of steps may have up to 50 meV left. The size correction (after Kumagai and Oba) uses a static permittivity of 7.9 to 15.1 by axis.", "Each charge's spin was chosen at a k-point that splits degenerate levels, and in PBEsol unless another came close there, so a higher one may be the true one. Only the nearest neighbours are listed, so longer bonds may be left out.", "The remaining notes are on the crystal's structure and ground state.", "The gap in r²SCAN is typically 20 to 30% too narrow, by our tests."], "caution": "Some of these results are doubtful; see the notes after them.", "values": {"host_band_gap_eV": 2.08, "stable_charges": null, "transition_levels": [{"charges": "+3/+2", "above_valence_band_eV": null, "below_conduction_band_eV": null}, {"charges": "+2/-1", "above_valence_band_eV": null, "below_conduction_band_eV": null}]}, "structure": {"cell": {"a": 3.449, "c": 18.302}, "sites": [["K", "3a", 0, 0, 0], ["Tl", "3b", 0, 0, 0.5], ["O", "6c", 0, 0, 0.232]], "relaxed_in": "r²SCAN", "starting_structure": "a calculated one from the Materials Project"}, "ground_state": {"method": "r²SCAN", "program": "our DFT code", "energy_above_hull_meV_per_atom": 0, "magnetic_order": "none"}, "notes_on_the_results": {"notes": ["VASP then ran HSE06 on four of the defect's structures and on the perfect cell, with the atoms held. Those are the states that were stable in r²SCAN or might become so, and the hybrid hasn't tested any other charge. The valence-band top is the perfect cell's highest level, moved by r²SCAN's step from its k-point to the true top, and the gap of 2.1 eV is HSE06's by our DFT code. These values leave out spin–orbit coupling, which narrows the ground state's gap by 0.05 eV.", "The study in r²SCAN has these doubts. The closed shell at a charge of +1 came out unstable beside a stable open one, from whose structure it wasn't started. So a lower form or spin of it may have been missed, and its energy and levels aren't settled. That charge may be the lowest in mid-gap, so the energy there isn't settled. Whether a charge more positive than 0 is stable isn't known, since that turns on an energy that this method can't give. The hybrid ran only on its structures, so a level beside a charge of +1 isn't settled here either.", "As the Fermi level rises through the gap, the defect's charge seems to go from +3 to +2, then −1. (+3/+2) isn't settled, and came out 0.44 eV above the valence-band top and 1.64 eV below the conduction-band bottom. (+2/−1) isn't settled: at a charge of 0, the search for a trapped hole found only one that has at most a quarter of its orbital on any one atom, and whose depth this method can't give. Such a carrier can still be a small polaron that one atom shares with its neighbours. By r²SCAN or r²SCAN+rVV10, with the self-interaction taken out, most that we examined had over two thirds of their orbital on seven atoms. Whatever that state's energy, the charges +1 and −1 cross 0.65 eV above the valence-band top and 1.43 eV below the conduction-band bottom, so the acceptor level is at least that deep. The charge of +2 may not be stable at all, since the state at a charge of 0 may lie lower.", "Counting from the valence-band top, the study from r²SCAN's energies, in the same gap, has (+3/+2) at 0.45 eV; (+2/−1) unsettled at 0.72 eV. Not all of that study's levels are settled.", "At a charge of −1, its 6 nearest O (at first 2.72 Å away) move about 0.05 Å outwards. At a charge of +2, with one unpaired electron and 94% of the atoms' spin on two O, one O atom nearby moves 1.3 Å towards the site, and then has 1 O at 1.36 Å, while one other O atom moves 1.3 Å towards the site. At a charge of +3, with two unpaired electrons and 95% of the atoms' spin on two O, one O atom nearby moves 1.9 Å towards the site, and then has 1 O at 1.23 Å, while one other O atom moves 1.7 Å towards the site.", "At a charge of +2, HSE06 leaves a force of 1.8 eV/Å, net of any in the perfect cell, on an atom, so that state might gain up to some tenths of an eV by relaxing.", "These further numbers aren't settled. By HSE06's own states, at +3, +2, +1 and −1, (+2/−1) lies 0.85 eV above the valence-band top."], "on_the_method": {"known_error": "This sort of defect wasn't checked systematically, but donors' levels deeper than 0.1 eV were 0.3 eV from measured ones on average, and anion vacancies' 0.5 eV."}}, "run_times": {"this_property": ["Our DFT code, r²SCAN single point (4 atoms, 196 k-points): 5 s on 4 vCPUs (AMD EPYC).", "Our DFT code, HSE06 single point (4 atoms, 256 k-points): 10 s on 16 vCPUs (AMD EPYC).", "Our DFT code, r²SCAN single point with band energies (4 atoms, 432 k-points, bands at 4 k-points): 5 s on 4 vCPUs (AMD EPYC).", "Our DFT code, r²SCAN DFPT Γ-point phonons, permittivity and Born charges with their ground state (4 atoms, 432 k-points, further k-points of its own for the field's response): 13 s on 16 vCPUs (AMD EPYC).", "pydefect, finite-size charge corrections, 24 runs: 2 to 3 s each on 4 vCPUs, summing to 52 s.", "Its runs, timed or not, include those on the perfect crystal, and the semilocal search for the defect's structures."]}}